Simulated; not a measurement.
{"formula": "Nb2CAs", "space_group": "P6_3/mmc", "property": "relaxed structure and ground state", "method": {"name": "vdW-DF2", "program": "VASP 6.6.1", "in_general": "The crystal is relaxed with density functional theory in VASP, a plane-wave PAW code, using vdW-DF2, a nonlocal van der Waals functional, with spin. DFT starts from a learned potential's guess (PET-MAD or PET-OMat) where that lies near the starting structure, and from the starting structure too where the guess goes far. A few collinear magnetic orders are tried wherever a moment survives, and the relaxation keeps the starting symmetry unless such an order lowers it. All this is at 0 K, for perfectly ordered crystals, without zero-point energy, spin–orbit coupling or a Hubbard U. VASP gives the energies, forces and stresses, and our own optimiser moves the atoms and the cell, with the stress corrected for the finite cutoff."}, "values": {"volume_Å3_per_atom": 15.52, "density_g_per_cm3": 7.3, "formation_energy_eV_per_atom": -0.466, "band_gap_eV": 0.0, "magnetic_order": "none"}, "structure": {"cell": {"a": 3.434, "c": 12.156}, "sites": [["Nb", "4f", "1/3", "2/3", 0.5927], ["C", "2a", 0, 0, 0], ["As", "2c", "1/3", "2/3", 0.25]], "relaxed_in": "vdW-DF2", "starting_structure": "a calculated one from the Materials Project", "before_relaxation": {"space_group": "P6_3/mmc", "cell": {"a": 3.357, "c": 11.932}, "sites": [["Nb", "4f", "1/3", "2/3", 0.5947], ["C", "2a", 0, 0, 0], ["As", "2c", "1/3", "2/3", 0.25]]}}, "notes_on_the_results": {"notes": ["Relaxed Nb₂CAs: space group P6_3/mmc, 8 atoms in the primitive cell, 15.52 Å³ per atom, 7.30 g/cm³", "Neighbours: Nb has 3 C at 2.28 Å, 3 As at 2.75 Å and 9 Nb (3 at 3.00 and 6 at 3.43 Å) [NbC₃As₃ octahedron, angles 77 to 98°]. C has 6 Nb at 2.28 Å. As has 6 Nb at 2.75 Å.", "Formation energy: −0.466 eV per atom, from bcc Nb (space group Im-3m), graphite (space group P6_3/mmc) and grey As (space group R-3m).", "Magnetism: no moments. No lower state came from starting with parallel spins.", "Band gap (vdW-DF2): none, so it is a metal. The density of states at the Fermi level, averaged over about 0.1 eV, is 0.39 per eV per atom."]}, "run_times": {"this_calculation": ["VASP, vdW-DF2 single point, 4 runs (8 atoms): from 23 s (54 k-points, spin-polarised, light settings) to 97 s (576 k-points) on 16 vCPUs, summing to 3.6 min.", "The learned potential PET-OMat, finite-difference Hessian to precondition DFT's relaxation (8 atoms): 11 s on 4 vCPUs (AMD EPYC).", "VASP, vdW-DF2 relaxation (8 atoms, 243 k-points, 4 steps): 82 s on 16 vCPUs (AMD EPYC).", "VASP, vdW-DF2 single point with band energies (8 atoms, 576 k-points, bands at 101 k-points): 2.1 min on 16 vCPUs (AMD EPYC).", "Together these used 1.9 vCPU-hours."]}}